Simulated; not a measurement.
{"material": "amorphous SiO₂/largely crystalline HfO₂ with an oxide layer of Ce, at 10.9×10¹⁴ cations/cm²", "family": "thinner and thicker dipole layers between amorphous silica and largely crystalline hafnia", "design": {"dopant": "Ce", "codopant": null, "share": 50, "cations": 12}, "added_cations_1e14_per_cm2": {"Ce": 10.88}, "method": "Learned potentials made this structure. NEP89 quenched the two films, and PET-MAD relaxed them, and then, with every mass set to 25 u, melted the middle of the stack at 5000 K, held it at 3200 K for 4.5 ps, cooled it to 1400 K in 9 ps and then to 100 K, and relaxed it. r²SCAN at 500 eV (PAW, Γ point, dipole correction) then relaxed it for up to 12 steps, towards 0.12 eV/Å. Atoms tagged 0 stayed where the potentials put them, and those tagged 2 moved as one body. The undoped stacks' and crystalline oxides' values were calculated beforehand in the DFT code, with the same PAW files. A threshold shift is the vacuum step of a blank, which is the same stack with a layer of HfO₂, less this stack's. The blank's layer has as many cations as this one. What HSE06 adds to the blank is taken from a blank with eight. No cell was tested for whether bonds still join the silica to the hafnia.", "check_against_measurements": "At this dose the method failed its check. With La, Al and Y, mean shifts from the blank were 0.37 V off, where predicting no shift gives 0.29, though the three came out in the measured order. From the stack with no layer, which wasn't the check's zero, they were 0.20 V off. The measured values were interpolated or scaled from other doses, and the other elements and quantities are unchecked at this one. No measured shift was compared for Ce.", "limits": "There is no silicon channel, gate metal or fixed charge, and the layer was put at the interface by hand. The potentials have no explicit long-range electrostatics. PET-MAD's energies favour large dipoles more than r²SCAN's do, so it probably exaggerates differences between layers. The slab's free faces can set its gap. The melt's height is fixed by an assumed volume for each oxide, which the added thickness mostly repeats.", "note": "This is one small glass. Its step scatters from glass to glass by 0.6 to 1.2 V, depending on the layer, so only the mean of many is a prediction. A state's shares are as the DFT code divides it among the atoms, and another division would give other shares.", "zero_of_the_shifts": "The blank only adds HfO₂ to HfO₂, which should shift nothing, yet its vacuum step lies 0.41 ± 0.05 V from that of the stack with no layer, for an unknown cause. So the zero of these shifts is unsure by about that much, and those from the blank were mostly more negative than the measured ones.", "threshold_shift_of_all_cells_V": {"mean": -0.742, "standard_error": 0.063, "cells": 125, "mean_from_the_stack_with_no_layer": -0.341}, "r2SCAN": {"vacuum_step_hafnia_less_silica_eV": -1.19, "slab_gap_eV": 1.01, "highest_filled_state_shares": {"Si": 0.0, "O": 0.94, "Hf": 0.04, "Ce": 0.02}, "lowest_empty_state_shares": {"Si": 0.0, "O": 0.03, "Hf": 0.0, "Ce": 0.96}, "threshold_shift_V": -0.433, "largest_force_left_eV_per_angstrom": 0.05, "dopants": {"Ce": {"effective_coordination_number": 5.29, "oxygen_bond_angstrom": 2.248, "share_of_its_oxygens_on_Si": 0.33, "share_of_its_oxygens_on_Hf": 0.53}}, "Si_O_Si_bridges": 41, "oxygens_on_one_Si": 14, "O_O_bonds": 0}, "structure_from_the_learned_potentials": {"cell_angstrom": [10.5, 10.5, 31.0], "elements": "Si Si O O O O Si Si O Si Si Si O O Si O O O O O Si Si Si O Si Si O O Si Si O Si O O O O O Si Si O O O O O O O O O O O Si O Si O O O Si O O O Si O O O O O O O O Si Si O O O O O Hf Hf Hf O O O Hf O O O O O Hf O Hf O Hf O O O O Hf O O Hf O Hf Hf Hf O O Hf Hf O Hf O O O O O Hf O O O O O Hf Hf Hf O Hf O Hf O O O O O O Hf O O O O O Hf O Hf Ce O O O O O O O O Ce O O O O O Ce Ce O O Ce Ce Ce O O O O O Ce Ce Ce Ce O Ce O O O", "tags": "111011101000100000101010100111110001000011100110010010100101111001100101112111111212122221212121122212221112112222121112212121122211112222221121111111111111111111111111111111111111", "positions_angstrom": [[3.326, 0.203, 12.36], [8.099, 1.072, 9.265], [1.919, 5.701, 9.608], [2.651, 1.291, 7.262], [2.466, 10.333, 11.001], [7.511, 9.51, 12.136], [4.175, 7.868, 12.24], [8.625, 1.405, 6.153], [4.686, 8.945, 18.333], [2.862, 2.906, 7.193], [1.826, 6.92, 8.545], [10.411, 3.842, 6.103], [3.448, 6.568, 12.88], [6.499, 3.457, 7.426], [7.624, 4.631, 7.47], [4.256, 3.054, 6.271], [7.015, 5.874, 6.646], [8.949, 10.359, 5.73], [6.992, 3.476, 17.042], [7.37, 8.236, 5.604], [8.666, 0.135, 11.991], [3.783, 0.12, 7.3], [2.595, 4.268, 10.003], [3.461, 9.398, 6.268], [7.224, 7.966, 11.752], [7.291, 8.768, 8.811], [8.755, 1.414, 7.796], [7.428, 5.416, 14.394], [0.944, 9.444, 16.658], [8.132, 3.917, 10.282], [5.777, 7.236, 20.004], [3.402, 4.935, 12.733], [2.096, 7.242, 5.399], [6.136, 8.044, 7.92], [7.091, 1.838, 5.666], [10.43, 2.463, 14.24], [9.135, 4.276, 7.016], [0.604, 6.722, 5.887], [6.324, 7.329, 6.457], [3.176, 3.6, 8.651], [9.952, 10.045, 12.809], [0.779, 9.663, 15.059], [7.389, 2.434, 9.929], [7.843, 4.937, 9.034], [9.776, 2.42, 5.521], [7.399, 7.917, 10.146], [1.631, 8.371, 9.283], [1.421, 3.504, 6.686], [3.222, 7.095, 7.722], [9.644, 3.612, 10.604], [3.409, 7.758, 6.244], [8.639, 8.682, 7.851], [8.227, 5.406, 12.975], [4.869, 7.239, 5.735], [3.806, 8.101, 10.667], [10.0, 7.893, 5.622], [8.78, 8.806, 6.203], [4.246, 5.79, 16.502], [7.026, 10.352, 9.058], [7.44, 4.448, 11.734], [9.779, 9.483, 14.366], [5.762, 7.579, 12.291], [4.714, 0.999, 11.988], [5.224, 0.85, 7.075], [3.758, 9.966, 8.761], [7.651, 4.326, 20.48], [3.73, 4.586, 11.146], [0.204, 5.249, 5.266], [0.657, 6.54, 7.504], [2.893, 9.212, 9.906], [5.748, 2.313, 6.554], [9.11, 0.48, 10.426], [8.68, 10.474, 15.029], [9.232, 2.21, 21.684], [7.92, 2.596, 25.728], [9.215, 6.224, 21.363], [0.769, 6.876, 18.318], [5.588, 4.353, 21.483], [7.667, 6.336, 19.812], [2.288, 2.573, 19.059], [6.389, 2.404, 22.069], [2.67, 6.101, 25.722], [10.003, 8.075, 21.571], [10.361, 2.599, 25.671], [9.694, 4.798, 13.206], [7.922, 6.095, 25.724], [2.663, 9.6, 25.726], [10.315, 7.852, 23.715], [9.066, 7.848, 25.301], [0.184, 0.619, 19.651], [6.479, 9.596, 24.201], [2.507, 0.724, 21.001], [9.067, 0.845, 25.303], [1.323, 6.485, 22.03], [7.592, 4.343, 23.912], [9.656, 3.549, 16.582], [8.099, 8.346, 20.356], [3.813, 0.848, 25.301], [5.066, 0.846, 23.717], [7.595, 0.844, 23.915], [6.101, 9.223, 19.978], [5.066, 7.846, 23.714], [3.814, 7.849, 25.298], [3.816, 4.348, 25.303], [0.509, 0.847, 21.599], [7.526, 0.493, 19.726], [3.956, 2.893, 21.611], [1.23, 6.101, 24.195], [5.751, 9.556, 16.701], [6.328, 9.978, 21.991], [6.48, 6.095, 24.2], [7.594, 7.848, 23.913], [5.066, 4.347, 23.718], [10.317, 0.848, 23.716], [1.158, 2.732, 22.126], [10.362, 6.1, 25.668], [3.117, 7.466, 21.752], [6.538, 0.877, 16.905], [9.983, 8.97, 17.245], [2.344, 7.852, 23.907], [2.345, 0.851, 23.91], [4.937, 0.683, 19.745], [6.479, 2.594, 24.201], [7.776, 0.895, 21.624], [1.227, 9.601, 24.196], [7.341, 9.033, 18.042], [9.118, 9.826, 18.921], [10.358, 9.601, 25.671], [1.23, 2.6, 24.198], [2.668, 2.6, 25.727], [4.109, 10.418, 15.848], [9.289, 10.038, 21.712], [2.652, 7.71, 19.812], [3.88, 5.686, 21.402], [5.104, 9.596, 25.669], [9.067, 4.345, 25.299], [5.11, 2.596, 25.675], [5.112, 6.1, 25.674], [7.915, 9.597, 25.734], [2.344, 4.35, 23.912], [1.924, 8.337, 17.347], [9.458, 4.204, 21.505], [10.316, 4.346, 23.713], [4.382, 0.919, 21.673], [0.339, 2.768, 12.265], [9.229, 6.516, 18.519], [1.682, 3.148, 10.7], [2.136, 5.475, 18.754], [8.138, 1.548, 12.562], [9.245, 1.069, 17.616], [5.008, 4.277, 19.474], [6.49, 5.951, 22.152], [1.727, 3.11, 16.292], [2.898, 1.503, 15.542], [4.471, 2.82, 16.612], [8.263, 6.876, 12.3], [6.509, 2.61, 14.47], [3.754, 9.241, 13.001], [1.577, 0.352, 17.236], [0.483, 4.557, 15.175], [4.406, 6.35, 18.483], [1.194, 9.375, 22.123], [0.097, 4.017, 19.946], [8.228, 7.231, 16.445], [2.348, 4.041, 20.583], [6.076, 2.507, 12.493], [6.5, 8.103, 15.637], [2.46, 1.157, 13.326], [1.991, 4.364, 13.298], [4.093, 9.24, 21.184], [6.715, 6.161, 17.852], [8.317, 1.9, 15.786], [0.411, 2.455, 18.131], [5.739, 2.384, 18.298], [5.663, 4.53, 15.587], [4.635, 4.205, 13.521], [2.687, 9.817, 19.311], [0.284, 6.238, 16.438], [0.181, 8.45, 19.701], [9.288, 7.98, 14.65]]}, "structure_after_r2SCAN": {"cell_angstrom": [10.5, 10.5, 31.0], "elements": "Si Si O O O O Si Si O Si Si Si O O Si O O O O O Si Si Si O Si Si O O Si Si O Si O O O O O Si Si O O O O O O O O O O O Si O Si O O O Si O O O Si O O O O O O O O Si Si O O O O O Hf Hf Hf O O O Hf O O O O O Hf O Hf O Hf O O O O Hf O O Hf O Hf Hf Hf O O Hf Hf O Hf O O O O O Hf O O O O O Hf Hf Hf O Hf O Hf O O O O O O Hf O O O O O Hf O Hf Ce O O O O O O O O Ce O O O O O Ce Ce O O Ce Ce Ce O O O O O Ce Ce Ce Ce O Ce O O O", "tags": "111011101000100000101010100111110001000011100110010010100101111001100101112111111212122221212121122212221112112222121112212121122211112222221121111111111111111111111111111111111111", "positions_angstrom": [[3.39, 0.218, 12.343], [8.118, 1.055, 9.247], [1.898, 5.699, 9.606], [2.651, 1.291, 7.262], [2.519, 10.339, 11.002], [7.675, 9.558, 12.143], [4.263, 7.908, 12.244], [8.625, 1.405, 6.153], [4.977, 9.334, 18.141], [2.862, 2.906, 7.193], [1.826, 6.92, 8.545], [10.411, 3.842, 6.103], [3.607, 6.565, 12.884], [6.499, 3.457, 7.426], [7.624, 4.631, 7.47], [4.256, 3.054, 6.271], [7.015, 5.874, 6.646], [8.949, 10.359, 5.73], [7.233, 3.796, 16.835], [7.37, 8.236, 5.604], [8.827, 0.169, 11.925], [3.783, 0.12, 7.3], [2.626, 4.296, 9.985], [3.461, 9.398, 6.268], [7.32, 8.029, 11.755], [7.291, 8.768, 8.811], [8.755, 1.414, 7.796], [7.697, 5.448, 14.29], [1.267, 9.698, 16.484], [8.224, 3.895, 10.226], [6.079, 7.635, 19.862], [3.53, 4.946, 12.651], [2.096, 7.242, 5.399], [6.136, 8.044, 7.92], [7.091, 1.838, 5.666], [10.482, 2.609, 14.245], [9.135, 4.276, 7.016], [0.604, 6.722, 5.887], [6.324, 7.329, 6.457], [3.176, 3.6, 8.651], [10.163, 10.154, 12.695], [1.053, 9.826, 14.889], [7.422, 2.423, 9.926], [7.843, 4.937, 9.034], [9.776, 2.42, 5.521], [7.394, 7.941, 10.151], [1.658, 8.358, 9.312], [1.421, 3.504, 6.686], [3.222, 7.095, 7.722], [9.734, 3.543, 10.463], [3.409, 7.758, 6.244], [8.639, 8.682, 7.851], [8.415, 5.447, 12.843], [4.869, 7.239, 5.735], [3.877, 8.112, 10.673], [10.0, 7.893, 5.622], [8.78, 8.806, 6.203], [4.597, 6.111, 16.332], [7.026, 10.352, 9.058], [7.588, 4.46, 11.686], [10.027, 9.616, 14.268], [5.863, 7.688, 12.337], [4.822, 0.952, 11.989], [5.224, 0.85, 7.075], [3.758, 9.966, 8.761], [7.993, 4.679, 20.338], [3.807, 4.657, 11.058], [0.204, 5.249, 5.266], [0.657, 6.54, 7.504], [2.927, 9.202, 9.916], [5.748, 2.313, 6.554], [9.182, 0.45, 10.338], [8.931, 10.598, 14.954], [9.6, 2.564, 21.407], [8.272, 2.978, 25.534], [9.551, 6.591, 21.235], [1.078, 7.175, 18.185], [5.945, 4.715, 21.314], [7.967, 6.708, 19.739], [2.606, 2.938, 18.863], [6.756, 2.772, 21.879], [3.022, 6.483, 25.528], [10.356, 8.436, 21.403], [10.713, 2.981, 25.477], [9.907, 4.875, 12.987], [8.274, 6.477, 25.529], [3.015, 9.982, 25.532], [10.667, 8.234, 23.52], [9.418, 8.23, 25.107], [0.543, 0.924, 19.464], [6.831, 9.978, 24.007], [2.847, 1.105, 20.8], [9.419, 1.227, 25.109], [1.673, 6.875, 21.841], [7.944, 4.725, 23.717], [9.882, 3.875, 16.492], [8.44, 8.72, 20.191], [4.165, 1.23, 25.107], [5.418, 1.228, 23.522], [7.947, 1.226, 23.721], [6.43, 9.6, 19.784], [5.418, 8.228, 23.52], [4.166, 8.231, 25.104], [4.168, 4.73, 25.108], [0.856, 1.224, 21.409], [7.875, 0.841, 19.557], [4.329, 3.242, 21.412], [1.582, 6.483, 24.001], [6.036, 9.879, 16.505], [6.658, 10.353, 21.797], [6.832, 6.477, 24.006], [7.946, 8.23, 23.719], [5.418, 4.729, 23.524], [10.669, 1.23, 23.521], [1.498, 3.115, 21.93], [10.714, 6.482, 25.474], [3.489, 7.833, 21.594], [6.815, 1.19, 16.799], [10.309, 9.245, 17.098], [2.696, 8.234, 23.713], [2.697, 1.233, 23.715], [5.288, 1.053, 19.577], [6.831, 2.976, 24.007], [8.137, 1.254, 21.45], [1.579, 9.983, 24.002], [7.641, 9.359, 17.869], [9.446, 10.149, 18.747], [10.71, 9.983, 25.476], [1.582, 2.982, 24.004], [3.02, 2.982, 25.533], [4.459, 10.753, 15.569], [9.642, 10.4, 21.548], [3.0, 8.057, 19.662], [4.215, 6.04, 21.239], [5.456, 9.978, 25.474], [9.419, 4.727, 25.104], [5.462, 2.978, 25.481], [5.464, 6.482, 25.48], [8.267, 9.979, 25.54], [2.696, 4.732, 23.717], [2.248, 8.598, 17.184], [9.821, 4.57, 21.329], [10.668, 4.728, 23.518], [4.724, 1.275, 21.502], [0.42, 2.803, 12.227], [9.534, 6.873, 18.423], [1.791, 3.14, 10.714], [2.521, 5.841, 18.594], [8.331, 1.602, 12.48], [9.552, 1.357, 17.446], [5.354, 4.656, 19.309], [6.853, 6.34, 21.943], [1.924, 3.396, 16.119], [3.177, 1.83, 15.376], [4.72, 3.094, 16.473], [8.385, 6.931, 12.222], [6.691, 2.694, 14.33], [3.763, 9.251, 13.008], [1.898, 0.616, 17.037], [0.636, 4.839, 15.041], [4.737, 6.724, 18.301], [1.558, 9.756, 21.929], [0.443, 4.422, 19.754], [8.48, 7.512, 16.393], [2.729, 4.402, 20.387], [6.221, 2.469, 12.4], [6.747, 8.346, 15.526], [2.564, 1.263, 13.249], [2.126, 4.391, 13.232], [4.413, 9.624, 21.016], [7.03, 6.49, 17.786], [8.594, 2.124, 15.61], [0.68, 2.798, 17.985], [6.066, 2.726, 18.184], [5.858, 4.719, 15.383], [4.746, 4.147, 13.401], [2.946, 10.146, 19.17], [0.597, 6.484, 16.355], [0.542, 8.797, 19.534], [9.571, 8.099, 14.521]]}, "run_times": ["melt and quench of 2 cells with the learned potential PET-MAD, 64 runs (180 atoms): 2,544 to 5,465 s each on 4 vCPUs (AMD EPYC, Intel Xeon).", "r²SCAN relaxation, 127 runs (180 atoms): 558 to 12,392 s each on 16 vCPUs (AMD EPYC, Intel Xeon).", "HSE06 single point, 4 runs (180 atoms): 775 to 987 s each on 16 vCPUs (AMD EPYC, Intel Xeon)."]}